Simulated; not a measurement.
{"formula": "HgCdTe2", "space_group": "Cm", "property": "piezoelectric response", "method": {"name": "r²SCAN+rVV10, from the Berry phases and stresses of strained cells, the Born charges and the vibrations at Γ, at 0 K, with the response to a field in r²SCAN", "program": "dft", "known_error": "In our tests of r²SCAN on three crystals like wurtzite, d₃₃ was 2 to 20% from the measured one, and a soft crystal's coefficients, or those whose electrons' and atoms' parts largely cancel, can be much further off."}, "notes": ["The coefficients are the independent ones of one domain, in Voigt's notation, with x along a and y in the plane of a and b. e is for a held strain, and d for a free crystal.", "The remaining notes are on the crystal's structure and ground state.", "The ground state's two gaps alone don't show whether spin–orbit coupling has inverted the bands.", "With spin–orbit coupling a gap in r²SCAN+rVV10 is usually too narrow, unless the bands are inverted, so it needn't be nearer the real one than the gap without."], "caution": "Some of these results are doubtful; see the notes after them.", "structure": {"cell": {"a": 17.09, "b": 4.605, "c": 7.965, "beta": 117.7}, "sites": [["Hg", "2a", 0, 0, 0], ["Hg", "2a", 0.25, 0, 0.5845], ["Cd", "2a", 0.4999, 0, 0.4989], ["Cd", "2a", 0.7499, 0, 0.0842], ["Te", "2a", 0.1871, 0, 0.1875], ["Te", "2a", 0.437, 0, 0.77], ["Te", "2a", 0.6866, 0, 0.688], ["Te", "2a", 0.9367, 0, 0.271]], "relaxed_in": "r²SCAN+rVV10", "starting_structure": "a calculated one from the Alexandria database"}, "values": {"largest_longitudinal_e_C_per_m2": 0.11, "largest_longitudinal_d_pC_per_N": 3.8, "largest_shear_d_pC_per_N": 8.0, "size_of_hydrostatic_d_pC_per_N": 1.4, "largest_longitudinal_g_mV_m_per_N": 27.7, "largest_thickness_coupling_k2_percent": 0.1, "largest_shear_thickness_coupling_k2_percent": 0.5, "largest_clamped_film_e31f_C_per_m2": 0.18, "largest_harvesting_figure_GPa": 0.2, "e_C_per_m2": {"e11": 0.01, "e12": -0.12, "e13": -0.03, "e15": 0.09, "e24": -0.03, "e26": -0.08, "e31": 0.07, "e32": -0.08, "e33": -0.08, "e35": 0.0}, "d_pC_per_N": {"d11": 0.5, "d12": -2.4, "d13": 0.7, "d15": 4.7, "d24": -2.8, "d26": -7.5, "d31": 3.3, "d32": -1.8, "d33": -2.4, "d35": -2.0}, "elastic_constants_GPa": {"C11": 64.8, "C12": 30.9, "C13": 34.7, "C22": 60.8, "C23": 35.1, "C33": 57.9, "C44": 11.5, "C55": 16.2, "C66": 10.9, "C15": 6.5, "C25": -3.1, "C35": -1.1, "C46": -0.4}}, "ground_state": {"method": "r²SCAN+rVV10", "program": "dft", "energy_above_hull_meV_per_atom": 9, "magnetic_order": "none"}, "notes_on_the_results": {"notes": ["The longitudinal e is largest in size along (x, y, z) = (0.47, 0.86, 0.22), at −0.11 C/m². Of that, +0.36 comes from the electrons with the atoms held, and −0.47 from the atoms' shifts, to which the vibration at 117 cm⁻¹ (67% Te and 29% Hg, by kinetic energy) gives −0.26.", "A plate's most nearly longitudinal thickness vibration has a coupling k² of up to 0.1%, with the plate's normal along (x, y, z) = (0.49, 0.85, 0.18). Along it, the static permittivity with the cell held is 15.3, and the stiffness against stretching is 58 GPa. A shear thickness vibration's k² is up to 0.5%, with the normal along (x, y, z) = (0.79, 0.50, 0.36). Its motion is along (x, y, z) = (−0.30, 0.92, −0.25), with an e of 0.11 C/m² in size and a stiffness at zero field of 16.0 GPa. The static permittivity along that normal is 15.5.", "In a film that its substrate holds in the plane, the transverse coefficient e₃₁,f, which is the charge on its faces for a stretch in the plane, is up to 0.18 C/m² in size, with the film's normal along (x, y, z) = (0.88, 0.00, 0.47). With that normal, e₃₁,f is −0.18 C/m² for a stretch along (x, y, z) = (0.00, 1.00, 0.00), against −0.14 for one across that. Of the −0.18, +0.75 comes from the electrons with the atoms held, and −0.93 from the atoms' shifts, to which the vibration at 117 cm⁻¹ (66% Te and 28% Hg, by kinetic energy) gives −0.63. The harvesting figure e₃₁,f²/ε is up to 0.2 GPa, with the normal along (x, y, z) = (0.88, 0.00, 0.47), where the film's relative permittivity is 15.6.", "In size, the largest longitudinal d is 3.8 pC/N, along (x, y, z) = (0.50, 0.85, 0.15). The largest voltage coefficient g of a plate with electrodes on its faces, which is d over the free crystal's permittivity, both along its normal, is 27.7 mV m/N, along (x, y, z) = (0.53, 0.85, 0.09). The largest shear coefficient of any cut is 8.0 pC/N in size, with the field along b, and the shear in a plane that contains the field. The hydrostatic coefficient, which is the polarisation that an equal pressure on all sides gives, is 1.4 pC/N in size.", "The electrons' and the atoms' parts largely cancel, so e and the figures that follow from it are rough.", "The lowest vibration at Γ, at 17 cm⁻¹, is too near zero to tell whether the crystal would distort.", "Spin–orbit coupling more than halves the gap in r²SCAN+rVV10, so these values, which leave it out, may be far off.", "The remaining notes are on the crystal's structure and ground state.", "Another structure of this formula, one from the Materials Project in space group R3m, lies 5 meV per atom below the crystal.", "In r²SCAN+rVV10, a gap as narrow as this crystal's is often half the real one, or less."]}, "run_times": {"this_property": ["r²SCAN+rVV10 finite-difference Γ-point phonons with their ground state (8 atoms, 135 k-points): 3.3 min on 16 vCPUs (AMD EPYC).", "r²SCAN DFPT permittivity and Born charges with their ground state (8 atoms, 135 k-points, 675-point k-mesh for the density and further k-points of its own for the field's response): 2.4 min on 16 vCPUs (AMD EPYC).", "r²SCAN+rVV10 single point with Berry-phase polarisation, 9 runs (8 atoms, 600 k-points): 2.4 to 4.0 min each on 16 vCPUs (AMD EPYC), summing to 28 min.", "Together these used 9.0 vCPU-hours."]}}